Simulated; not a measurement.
{"formula": "CdIn2Se4", "space_group": "I-42m", "property": "electric field gradients and quadrupole couplings", "method": {"name": "r²SCAN+rVV10", "program": "dft", "known_error": "In our tests on 74 crystals, 83 quadrupole couplings of various elements lay typically 10% from the measured ones, and within 25% four times in five, though small ones can be far off."}, "notes": ["The gradients are for atoms at rest. Vzz is the tensor's principal value of largest size. A coupling is the size of eQVzz/h, for the isotope's tabulated quadrupole moment Q (Stone, IAEA, INDC(NDS)-0833, 2021). A site's number counts its element's sites in the structure's order.", "Spin–orbit coupling is left out, which can move the gradients at and beside In. In our tests it moved some heavy elements' by next to nothing, and Bi's in Bi₂Se₃ by over half.", "The remaining notes are on the crystal's structure and ground state.", "The gap in r²SCAN+rVV10 is typically 20 to 30% too narrow, by our tests."], "structure": {"cell": {"a": 5.793, "c": 23.742}, "sites": [["Cd", "4e", 0, 0, 0.1259], ["In", "4c", 0, 0.5, 0], ["In", "4d", 0, 0.5, 0.25], ["Se", "8i", 0.222, 0.222, 0.317], ["Se", "8i", 0.2256, 0.2256, 0.5672]], "relaxed_in": "r²SCAN+rVV10", "starting_structure": "a calculated one from the Materials Cloud three-dimensional crystals database, as copied in the data set Massive Atomic Diversity"}, "values": {"sites": {"Cd": {"Vzz_1e21_V_per_m2": 0.56, "asymmetry": 0.11}, "In1": {"Vzz_1e21_V_per_m2": 2.2, "asymmetry": 0.45, "Vzz_axis": "at right angles to c", "isotope": "115In", "quadrupole_coupling_size_MHz": 41.0, "highest_NQR_line_MHz": 6.73}, "In2": {"Vzz_1e21_V_per_m2": -0.39, "asymmetry": 0.0, "Vzz_axis": "along c", "isotope": "115In", "quadrupole_coupling_size_MHz": 7.25, "highest_NQR_line_MHz": 1.21}, "Se1": {"Vzz_1e21_V_per_m2": -15.8, "asymmetry": 0.55}, "Se2": {"Vzz_1e21_V_per_m2": -16.1, "asymmetry": 0.53}}}, "ground_state": {"method": "r²SCAN+rVV10", "program": "dft", "energy_above_hull_meV_per_atom": 0, "magnetic_order": "none"}, "notes_on_the_results": {"notes": ["By Löwdin's projections, In1's p orbital along the axis of Vzz holds 0.54 electrons, and the two across it 0.53 each on average; In2's p orbital along the axis of Vzz holds 0.54 electrons, and the two across it 0.53 each on average. These counts move charge from anions to cations, so they compare only between sites with like neighbours, and to about 0.03 electron. In our tests an imbalance of under 0.2 electron followed the gradient poorly."]}, "run_times": {"this_property": ["r²SCAN+rVV10 single point with electric field gradients (14 atoms, 100 k-points): 58 s on 4 vCPUs (Intel Xeon).", "r²SCAN+rVV10 single point (14 atoms, 100 k-points): 85 s on 4 vCPUs (Intel Xeon).", "Together these used 9.5 vCPU-minutes."]}}